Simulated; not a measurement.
{"step": "CHOH* → HCO* + H*", "face": "θ-CuAl₂(001)", "about": "Part of a network of reactions for the thermal atomic layer deposition of CuAl2 on itself. The slab was cut from the crystal at rev-vdW-DF2's lattice (a = 6.044, c = 4.870 Å), and is 7.1 Å thick, with its lowest 55% of atoms held and Al outermost. In rev-vdW-DF2 it had the lowest surface energy of 29 endings of 9 low-index faces that aren't polar, each in its smallest cell, at chemical potentials midway between those of the film's equilibria with its two neighbouring solids. In rev-vdW-DF2's tests of this slab with Cl, CO and an adatom, a finer k-mesh than the energies' moved an energy of adsorption by up to 0.07 eV (5.8%), a wider cell (where the site was the same) by 0.02 eV (1.8%), and more held layers by 0.10 eV (8.0%), where the percentages are of those energies' mean size. The film is taken to be this form of the crystal, though it may grow in another, or be amorphous.", "method": "Plane-wave PAW DFT in our DFT code. rev-vdW-DF2 made the structures and vibrations, from starts that learned potentials proposed, and r²SCAN+rVV10, optB88-vdW and RPBE are single points on those structures. optB88-vdW is close kin to rev-vdW-DF2, so their agreement shows little, and RPBE has no dispersion, so it binds large fragments too weakly. A star marks what is adsorbed. Each fragment is alone in its cell on a clean face, where a film that grows is crowded and rough. Energies are electronic, with no zero-point energy unless they say so. The slab is Al64Cu24, with its lowest 48 atoms held, in a cell of 1.46 nm² by 22.5 Å, with a dipole correction. Its k-mesh is 3×3 for structures and 3×3 for energies, which are extrapolated from a Gaussian smearing of 0.2 eV. Each energy had a search for lower electronic states. rev-vdW-DF2's also tested for a magnet, and the other methods have spin only where it found one. Wavenumbers are with the slab held still, so by the reduced mass the stretch of a bond to one of its atoms is too low, by up to about half where that atom is much the lighter. Reactants and products are each at their lowest found, and apart, from runs that aren't among those timed here. Atoms count as bonded within 1.22 times the sum of their covalent radii plus 0.1 Å, and hollows of different stacking aren't told apart.", "search": "The learned potential PET-MAD began 18 scans and 40 guesses with the bonds half made, and refined the lowest, which it also tried at 24 other places. Another learned potential climbed from 32 copies of the lowest tops. DFT tried 2 of the lowest paths, and a lower one may exist. Moves between sites and conformers are taken to be faster than the step. One calculator jumped between all these structures, which is the likely cause of any warning on its trajectory's energy.", "known_errors": ["Against 15 barriers of small molecules on Ru, Rh, Ir and NiAl, derived from measurements (three are those of functionals that match molecular beams, one of them RPBE), the mean absolute error was 0.41 eV (46% of the mean size) in rev-vdW-DF2, 0.50 (55%) in r²SCAN+rVV10, 0.35 (39%) in optB88-vdW and 0.16 (18%) in RPBE. On average rev-vdW-DF2 put the 7 from the gas 0.56 eV (77%) too low, the 5 splittings on the surface 0.29 eV (31%) too low and the 3 recombinations 0.28 eV (22%) too high. In rev-vdW-DF2, 29 differences between them of over 0.2 eV (0.87 on average) were 58% off, and 86% had the right sign. So rev-vdW-DF2 missed our pass mark (0.2 eV and 25%, with differences under 50% off and 85% right in sign). RPBE met it. Trends between faces are barely tested. No measured case had a halogen, a precursor or a large ligand, or was on Mo or a silicide.", "A random 162 steps were searched again on PET-MAD alone, about three times as hard and from another seed. In rev-vdW-DF2 its top was over 0.1 eV lower (about 14% of a typical barrier) in 24, and that much higher in 11. Only 10 of the lower ones were converged saddles that lead to the products, and those were at most 0.5 eV lower.", "As a test of the program alone, VASP made r²SCAN+rVV10 single points on the same structures for 1099 steps of smaller fragments without spin. Its barriers differed from our DFT code's by a mean 0.004 eV (0.6% of their mean size), and by at most 0.03."], "outcome": "The top is a saddle that was converged on DFT's forces, with a negative curvature along its mode. DFT relaxations from its two sides gave the structures before and after it. Those could stop at 0.05 eV/Å, so either may be a shelf and no true minimum.", "top_above_the_reactants_eV": {"rev-vdW-DF2": 0.75, "r²SCAN+rVV10": 0.82, "optB88-vdW": 0.78, "RPBE": 0.85, "range": "0.10 eV, 12% of their mean size (0.07 eV without RPBE)"}, "reaction_energy_eV": {"rev-vdW-DF2": -0.43, "r²SCAN+rVV10": -0.23, "optB88-vdW": -0.55, "RPBE": -0.45, "range": "0.32 eV, 77% of their mean size (0.32 eV without RPBE)", "signs": "agree"}, "rates": {"about": "By transition-state theory, at kT/h over the highest in free energy of the top and the two sides, with no tunnelling, diffusion or count of equivalent paths. Where two fragments meet, a constant is per site, and is to be multiplied by both coverages. The adsorbate's atoms vibrate harmonically on a rigid slab, with imaginary modes and those under 50 cm⁻¹ raised to that, which understates the entropy of what is loosely bound.", "°C": [200, 300, 400], "forward": {"rev-vdW-DF2_zero_point_change_to_the_top_eV": -0.18, "rev-vdW-DF2_prefactor_over_the_top_at_300_°C_per_s": "5.8e+12", "log10_rate_constant_per_s": {"rev-vdW-DF2": [6.7, 7.8, 8.6], "r²SCAN+rVV10": [5.9, 7.1, 8.0], "optB88-vdW": [6.3, 7.5, 8.3], "RPBE": [5.6, 6.9, 7.8], "range": [1.1, 0.9, 0.8], "range_without_RPBE": [0.8, 0.7, 0.6]}}, "backward": {"rev-vdW-DF2_zero_point_change_to_the_top_eV": -0.03, "rev-vdW-DF2_prefactor_over_the_top_at_300_°C_per_s": "4.5e+12", "log10_rate_constant_per_s": {"rev-vdW-DF2": [0.4, 2.6, 4.1], "r²SCAN+rVV10": [1.7, 3.7, 5.0], "optB88-vdW": [-1.2, 1.2, 3.0], "RPBE": [-0.9, 1.5, 3.2], "range": [2.9, 2.5, 2.0], "range_without_RPBE": [2.9, 2.5, 2.0]}}}, "in_rev-vdW-DF2": {"apart": {"CHOH*": "C to 2 Al; O to 1 Al", "HCO*": "C to 2 Al; O to 1 Al", "H*": "H to 1 Al"}, "along_the_path": {"before": {"eV_against_the_top_on_the_structures_mesh": -0.76, "parting_O3–H4_Å": 0.98, "bonded": "C to 2 Al; O to 1 Al"}, "top": {"eV_against_the_top_on_the_structures_mesh": 0.0, "parting_O3–H4_Å": 1.36, "bonded": "C to 2 Al; O to 1 Al; H to 1 Al and 1 Cu"}, "after": {"eV_against_the_top_on_the_structures_mesh": -0.77, "parting_O3–H4_Å": 2.67, "bonded": "C to 2 Al; O to 1 Al; H to 1 Al and 1 Cu"}}, "at_the_top": {"bonds_to_the_slab_Å": {"C1–Al(s)": [2.01, 2.03], "O3–Al(s)": [1.85], "H4–Cu(s)": [1.8], "H4–Al(s)": [2.0]}, "own_bonds_Å": {"C1–H2": 1.1, "C1–O3": 1.46}, "bader_charge_e": -1.92, "bader_charges_e": {"C1": -0.87, "H2": 0.03, "O3": -1.17, "H4": 0.08}, "work_function_eV": {"clean": 4.06, "with_it": 4.12}, "d_band_centre_of_the_bonded_atoms_when_clean_eV": -3.8, "largest_move_of_a_slab_atom_Å": 0.34, "wavenumbers_cm-1": "1166i 247 311 414 486 502 707 834 881 1049 1188 2978", "structure_Å": "C1 0.00 0.00 1.34; H2 -0.35 -0.34 2.32; O3 1.18 0.84 1.52; H4 2.12 0.23 0.74; Al(s) 0.61 -1.44 0.07; Al(s) -1.37 0.79 0.07; Al(s) 1.54 2.06 0.17; Cu(s) 2.60 -0.20 -0.94"}}, "run_times": ["a search for a fragment's poses with the learned potential PET-MAD (92 atoms): 133 s on 16 vCPUs (AMD EPYC).", "a search for a step's saddles with the learned potential PET-MAD (92 atoms): 417 s on 16 vCPUs (AMD EPYC).", "rev-vdW-DF2 search for a saddle and its ends in our DFT code, with the learned potential PET-MAD choosing the steps (92 atoms): 1,079 s on 16 vCPUs (AMD EPYC).", "rev-vdW-DF2 relaxation of a slab in our DFT code (88 atoms): 45 s on 16 vCPUs (AMD EPYC).", "rev-vdW-DF2 single point on a slab in our DFT code, with a search for lower electronic states, 3 runs (88 to 92 atoms): 23 to 316 s each on 16 vCPUs (AMD EPYC).", "r²SCAN+rVV10 single point on a slab in our DFT code, with a search for lower electronic states, 2 runs (88 to 92 atoms): 96 to 182 s each on 16 vCPUs (AMD EPYC).", "optB88-vdW single point on a slab in our DFT code, with a search for lower electronic states, 2 runs (88 to 92 atoms): 29 to 57 s each on 16 vCPUs (AMD EPYC).", "RPBE single point on a slab in our DFT code, with a search for lower electronic states, 2 runs (88 to 92 atoms): 28 to 52 s each on 16 vCPUs (AMD EPYC).", "searches for saddles and their ends with a learned potential, and not DFT (92 atoms): 6 s on one shared H100.", "rev-vdW-DF2 force constants of an adsorbate by finite differences in our DFT code (92 atoms): 699 s on 16 vCPUs (AMD EPYC)."]}